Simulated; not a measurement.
{"formula": "Rb2SiF6", "space_group": "Fm-3m", "property": "lattice thermal conductivity", "of": {"temperature_K": 300}, "method": {"name": "the phonons' Boltzmann equation with three-phonon, four-phonon and isotope scattering, and wave-like tunnelling between branches, on forces from r²SCAN", "program": "The DFT code, phono3py 4.13 and FourPhonon 1.3, with our own scripts for the force constants", "known_error": "In our tests near 300 K, some in PBEsol, crystals that were too anharmonic for this method or had imaginary modes came out at 0.3 to 4 times the measured value."}, "notes": ["The crystal is taken as perfectly ordered, and any mixing of its elements on one kind of site, as in a solid solution, would usually lower the conductivity, and greatly if their masses differ widely.", "Wavevectors q are in the reciprocal axes of the conventional cell.", "The remaining notes are on the crystal's structure and ground state.", "The gap of a halide in r²SCAN is typically 25 to 35% too narrow, by our tests."], "caution": "Some of these results are doubtful; see the notes after them.", "values": {"conductivity_W_per_m_K": null}, "structure": {"cell": {"a": 8.406}, "sites": [["Rb", "8c", 0.25, 0.25, 0.25], ["Si", "4a", 0, 0, 0], ["F", "24e", 0.202, 0, 0]], "relaxed_in": "r²SCAN", "starting_structure": "a calculated one from the Materials Project"}, "ground_state": {"method": "r²SCAN", "program": "dft", "energy_above_hull_meV_per_atom": 0, "magnetic_order": "none"}, "notes_on_the_results": {"notes": ["The conductivity isn't settled, since at 300 K the calculated widths of its phonons are on average 9.6% of their frequencies, and we trust this perturbation theory only up to 8%. Without four-phonon scattering, whose calculated rates are unsure once they are so high, the mean width would be 1.0%. The fitted force constants give no imaginary phonon.", "The solution itself came to 1.31 W/(m K), as a mean over directions. That and the figures below may be far off, and count as no values. In our tests, crystals that were too anharmonic mostly came out at 0.4 to 0.9 times their measured conductivities, but CuI at 4 times. The force constants were fitted to the forces in 56 randomly displaced supercells, with Born charges found by perturbation theory with r²SCAN.", "The heat capacity is 2.01 MJ/(m³ K). In displacements as large as classical thermal motion's, the cubic forces are 16% of the harmonic ones. The strongest bonds set that figure, which says little of a loosely held atom. Over all the modes, most of which carry little heat, the phonons' widths are on average 9.6% of their frequencies, and would be 1.0% without four-phonon scattering. Four-phonon collisions make 32% of the scattering of those that carry the heat.", "Half of the heat is carried by phonons below 45 cm⁻¹, and nine tenths below 80, in a spectrum that reaches 789 and whose widest gap runs from 498 to 642. Half is carried by free paths of over 8.5 nm, in modes that hold 2.6% of the heat capacity. Half is carried by phonons that are faster than 1.6 km/s, and half by those that live longer than 4.5 ps. These medians follow whichever modes still carry the heat, so more scattering can raise them.", "By frequency, in steps of 20 cm⁻¹ from zero, the shares of the heat are 13, 28, 35, 14, 3 and 2%, with 4% above 120. By branch, counted from the lowest at each wavevector, the first 6 carry 29, 28, 28, 2, 5 and 1%, and the other 21 together 7%.", "These are the 8 modes with the largest shares of the heat on this mesh of 1,331 wavevectors, each with its number of equivalent wavevectors, its frequency, speed and lifetime, and their joint share: branch 3 at q = (1/11, 1/11, 1/11), ×8, 20 cm⁻¹, 3.1 km/s, 12 ps, 3.4%; branch 3 at q = (3/11, 1/11, 1/11), ×24, 37 cm⁻¹, 3.0 km/s, 6.1 ps, 3.0%; branch 3 at q = (2/11, 0, 0), ×6, 22 cm⁻¹, 3.0 km/s, 15 ps, 2.7%; branch 3 at q = (2/11, 2/11, 0), ×12, 32 cm⁻¹, 3.0 km/s, 9.3 ps, 2.6%; branch 3 at q = (5/11, 3/11, 1/11), ×48, 63 cm⁻¹, 2.5 km/s, 3.5 ps, 2.2%; branch 1 at q = (1/11, 1/11, 1/11), ×8, 10 cm⁻¹, 1.6 km/s, 30 ps, 2.1%; branch 2 at q = (1/11, 1/11, 1/11), ×8, 10 cm⁻¹, 1.6 km/s, 30 ps, 2.1%; branch 3 at q = (3/11, 3/11, 1/11), ×24, 48 cm⁻¹, 2.9 km/s, 4.6 ps, 1.9%. The modes nearest Γ also stand for the longer waves that the mesh misses, so their shares, and those of the lowest frequencies, depend on the mesh. The four-phonon rates are sampled at random, so the lifetime and share of a mode that is scattered mostly that way can be far off.", "It would be 101% higher without four-phonon scattering, the same with one isotope of each element, and the same by relaxation times. The rise without four-phonon scattering is more than those collisions' share suggests, partly since it rests on modes with little other scattering, which are sampled coarsely. Tunnelling between modes gives 14% of it, or 0.19 W/(m K), which is left out of the shares of the heat above. Our own correction for the longest sound waves, which phono3py's mesh samples poorly, gives 6% of the conductivity. In grains of 100 nm, whose walls scatter every phonon, it is 1.18 W/(m K), or 90% as much. Of the heat in those grains, tunnelling aside, half is carried below 48 cm⁻¹ and nine tenths below 83, and the lowest three branches carry 84%. Tunnelling isn't calculated again for the mean values without four-phonon scattering, with one isotope of each element and in grains, but is held at 0.19 W/(m K).", "By the fitted force constants, the lowest optical mode at Γ is 85 cm⁻¹, with 100% of its kinetic energy on Rb; and the lowest mode of the waves that double the cell, at L, is 41 cm⁻¹, moving the atoms mostly across the wavevector, with 52% of its kinetic energy on Rb, 37% on F and 10% on Si.", "At 300 K its phonons are strongly damped. Heat then also shifts their frequencies, which is left out, and can change the value by a third or more.", "A separate calculation of its harmonic spectrum, by frozen waves, found no imaginary mode at its own wavevectors."]}, "run_times": {"this_property": ["Drawing of randomly displaced supercells: 1 s on 4 vCPUs (AMD EPYC).", "r²SCAN single point, 58 runs: from 8 s (36 atoms, 4 k-points) to 31 s (45 atoms, 2×2×2 k-mesh) on 4 vCPUs (AMD EPYC), summing to 15 min.", "r²SCAN single point, 2 runs (45 atoms, 12 k-points): 12 to 13 s each on 16 vCPUs (AMD EPYC).", "r²SCAN DFPT permittivity and Born charges with their ground state (9 atoms, 4×4×4 k-mesh, further k-points of its own for the field's response): 16 s on 4 vCPUs (AMD EPYC).", "phono3py and FourPhonon, phonon Boltzmann transport with three-phonon scattering and randomly sampled four-phonon processes, after a fit of force constants to given forces (9 atoms, 1,331 three-phonon q-points): 63 s on 16 vCPUs (AMD EPYC).", "Together these used 84 vCPU-minutes."]}}